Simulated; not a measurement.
{"formula": "Ti2Nb3Mo4", "space_group": "P-3m1", "property": "plasma frequency and Fermi velocity", "method": {"name": "r²SCAN", "program": "The DFT code and BoltzTraP2 26.3.1", "known_error": "In our tests on 28 metals, its plasma frequencies missed the measured ones by 13% in the median and were mostly too high, most of all in the magnets Fe and FeSn, at 1.7 and 2.6 times the measured."}, "notes": ["BoltzTraP2 interpolated the bands from 3082 irreducible k-points. The sums over the Fermi surface are at 300 K, without spin–orbit coupling. The plasma frequency is Drude's, unscreened. All electrons are taken to have one mean free path λ, which isn't calculated. Correlations that make electrons heavier are left out."], "structure": {"cell": {"a": 4.557, "c": 8.233}, "sites": [["Ti", "2d", "1/3", "2/3", 0.2161], ["Nb", "1a", 0, 0, 0], ["Nb", "2d", "1/3", "2/3", 0.5695], ["Mo", "2c", 0, 0, 0.3368], ["Mo", "2d", "1/3", "2/3", 0.8907]], "relaxed_in": "r²SCAN", "starting_structure": "a calculated one from the Alexandria database"}, "values": {"plasma_frequency_eV": 4.81, "rms_fermi_velocity_1e5_m_per_s": 3.74, "resistivity_times_mean_free_path_1e-16_ohm_m2": 8.78, "lowest_plasma_frequency_eV": 4.72, "highest_plasma_frequency_eV": 4.86, "resistivity_times_mean_free_path_along_best_axis_1e-16_ohm_m2": 8.48, "resistivity_times_mean_free_path_along_worst_axis_1e-16_ohm_m2": 9.46}, "ground_state": {"method": "r²SCAN", "program": "dft", "energy_above_hull_meV_per_atom": 22, "magnetic_order": "none"}, "notes_on_the_results": {"notes": ["The plasma frequency is 4.86 eV in the ab plane and 4.72 along c, with a root mean square of 4.81. On their own k-mesh, these sums have 1.04 states per eV and atom at the Fermi level.", "The resistivity times λ is 8.48 × 10⁻¹⁶ Ω m² in the ab plane and 9.46 along c, with a harmonic mean of 8.78."]}, "run_times": {"this_property": ["r²SCAN single point with band energies (9 atoms, 375 k-points, bands at 69 k-points): 17 s on 4 vCPUs (AMD EPYC).", "r²SCAN single point with band energies, 10 runs (9 atoms, 375 k-points): from 10 s (bands at 192 k-points) to 28 s (bands at 1,106 k-points) on 16 vCPUs (AMD EPYC), summing to 3.1 min.", "BoltzTraP2, band interpolation and Boltzmann transport, 5 runs (9 atoms, 8 bands): from 5 s (69 irreducible k-points) to 74 s (3,082 irreducible k-points) on 4 vCPUs (Intel Xeon), summing to 1.9 min.", "Together these used 58 vCPU-minutes."]}}